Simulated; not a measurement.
{"material": "amorphous In₈₂Ga₉Si₉ oxide", "family": "amorphous oxide semiconductors", "design": {"base": "In", "second": "Si", "second_percent": 9, "third": "Ga", "third_percent": 9, "fourth": null, "fourth_percent": 0}, "nominal_atomic_percent": {"Ga": 3.54, "In": 32.22, "O": 60.71, "Si": 3.54}, "method": "The learned potential PET-MAD-S 1.6 cooled 6 melts of about 100 atoms (starting temperature 3000 to 3500 K) at 67 to 77 K/ps, with its pressure corrected to DFT's, to 45% of their starting temperature, and then to 300 K in a few ps. r²SCAN+rVV10 then relaxed each glass's atoms and volume at 0 K. Springs kept the hot anions from pairing. So fast a quench leaves more disorder than a real glass has, and the composition may really crystallise or unmix. VASP then calculated the cells in r²SCAN+rVV10 at one k-point, without spin. A cell counts as relaxed if no force is over 0.15 eV/Å. A learned potential proposes how the ions follow a strain or a field, and directions in which it slides are pinned. That can leave one cell's modulus a fifth too high. The moduli are Voigt's averages, an upper bound. Neighbours are counted within 1.32 times the cation's usual distance to its three nearest anions, and their means are over the cations. The mean bond length averages each kind of bond's median. The formation energy is from the elements' crystals and molecules, whose runs had their own cutoff and k-meshes, with no correction. The electrons' responses are plain r²SCAN's. ε∞ is from our DFT code, by perturbation theory on a 3×3×3 mesh, with the cells as VASP had relaxed them. The ions' part of κ is VASP's, with Born charges from a finite field at one k-point. The spectrum is VASP's, of independent electrons on a 3×3×3 mesh, with the empty bands raised by HSE06's shift. Tauc's line is fitted where α is 30,000 to 200,000 per cm, and no gap is given where it ends well below the cells' lowest transitions. The index is at 633 nm, from our DFT code's ε∞, with that spectrum's dispersion.", "check_against_measurements": {"summary": "Against measurements on dense films and bulk glasses of oxides and oxynitrides, this method's mean error, and its root-mean-square error in a change, were: density 1% low and 5% (45 cases); Young's modulus 18% low and 21% (29 cases); index 1% high and 3% (34 cases); dielectric constant κ 3% low and 37% (76 cases); Tauc gap 13% low and 23% (31 cases, and 1 with no value). Over amorphous materials of all sorts, they were 1% high and 2% for 50 bond lengths, and 1% high and 13% for 53 coordination numbers. No formation energy or thermal conductivity was compared. Those cases had ε∞ from VASP's finite field at one k-point, so the index and κ with our DFT code's ε∞ haven't been compared with measurements.", "properties": {"density": {"bar": "met", "least_change_taken_as_resolved": "12%"}, "Young's modulus": {"bar": "missed, with an error in a change of 21% (23% among films), against a bar of 11% and 64% for predicting no change", "least_change_taken_as_resolved": "26%"}, "refractive index": {"bar": "missed, with an error in a change of 4.1% among films, against a bar of 3.5% and 19% for predicting no change", "least_change_taken_as_resolved": "7%"}, "dielectric constant κ": {"bar": "missed, with an error in a change of 37% (45% among films), against a bar of 15% and 90% for predicting no change", "least_change_taken_as_resolved": "57%"}, "mean bond length": {"bar": "missed, with an error in a change of 2.7% among films, against a bar of 2% and 22% for predicting no change", "least_change_taken_as_resolved": "4%"}, "mean coordination number": {"bar": "missed, with an error in a change of 13% (15% among films), against a bar of 10% and 69% for predicting no change", "least_change_taken_as_resolved": "17%"}}}, "density_g_per_cm3": {"mean": 6.374, "standard_error": 0.063, "cells": 6}, "youngs_modulus_gpa": {"mean": 104.265, "standard_error": 4.695, "cells": 6}, "refractive_index": {"mean": 2.101, "standard_error": 0.014, "cells": 4}, "static_dielectric_constant": {"mean": 15.589, "standard_error": 0.855, "cells": 4}, "mean_coordination": {"mean": 5.379, "standard_error": 0.056, "cells": 6}, "mean_bond_length_angstrom": {"mean": 2.101, "standard_error": 0.006, "cells": 6}, "formation_energy_ev_per_atom": {"mean": -1.924, "standard_error": 0.01, "cells": 6}, "reuss_lower_bound_on_youngs_modulus_gpa": 93.46, "neighbours": {"Ga": {"O": {"number": 4.524, "median_distance_angstrom": 1.901}}, "In": {"O": {"number": 5.622, "median_distance_angstrom": 2.154}}, "O": {"Ga": {"number": 0.262, "median_distance_angstrom": 1.901}, "In": {"number": 2.989, "median_distance_angstrom": 2.154}, "Si": {"number": 0.231, "median_distance_angstrom": 1.641}}, "Si": {"O": {"number": 4.0, "median_distance_angstrom": 1.641}}}, "notes_on_the_results": {"remarks": ["HSE06's highest filled and lowest empty levels at Γ, which may be a defect's, lie 2.15, 2.47, 2.22, 2.31 eV apart in the cells. It puts the six levels on each side of the gap 1.09 eV further apart, on average, than r²SCAN does.", "No Tauc gap is given, since the fitted line ends below the cells' lowest transitions.", "The cells' own indices are 2.126, 2.094, 2.121, 2.064, and those cells' mean density is 6.371 g/cm³."]}, "run_times": ["r²SCAN response to a field in our DFT code, 4 runs (97 to 102 atoms): 26 to 32 s each on one H100."]}